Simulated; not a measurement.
{"series": "Ni between the atoms in diamond, at each charge, as a scatterer of heat", "what_changes": "the charge", "about": "These values are gathered from the members' own records, and the series may have further members that aren't given here. A pair of members is compared in the methods that have both. The methods disagree on it if two put it in opposite orders, each by more than any stated margin, and it's otherwise too close to tell if one is within that margin. Signs are counted likewise. A percentage is null where the mean size is within the margin. Agreement between methods doesn't show that they're right.", "quantities": [{"quantity": "the thermal resistivity that 1e20 defects per cm³ add at 300 K, in m K/kW", "methods_and_checks": ["Each value is from VASP's force constants in that method, our T-matrix for one defect, and phono3py's Boltzmann equation, with our own sum over the three lowest branches. HSE06 and PBEsol take part of their force constants from r²SCAN, so the three aren't independent. Scattering by free carriers is left out, and for dopants that give them the measured added resistivity is typically four times r²SCAN's. For other impurities r²SCAN's is typically off by a factor of 1.6, either way. Both missed our pass mark of 1.5. Defects nearly always lower the conductivity, so the tally of signs says little here."], "members": [{"member": "a charge of +1", "note": "It's rough in r²SCAN, for a reason that its own record gives.", "r²SCAN": 3.32}, {"member": "a charge of 0", "note": "It's rough in HSE06, for a reason that its own record gives.", "r²SCAN": 2.32, "HSE06": 2.18, "PBEsol": 2.29}]}, {"quantity": "the fall in the conductivity, as a mean over directions, at 300 K with 1e20 defects per cm³, in per cent", "methods_and_checks": ["Each value is from VASP's force constants in that method, our T-matrix for one defect, and phono3py's Boltzmann equation, with our own sum over the three lowest branches. HSE06 and PBEsol take part of their force constants from r²SCAN, so the three aren't independent. Scattering by free carriers is left out, and for dopants that give them the measured added resistivity is typically four times r²SCAN's. For other impurities r²SCAN's is typically off by a factor of 1.6, either way. Both missed our pass mark of 1.5. Defects nearly always lower the conductivity, so the tally of signs says little here."], "members": [{"member": "a charge of +1", "note": "It's rough in r²SCAN, for a reason that its own record gives.", "r²SCAN": 88.2}, {"member": "a charge of 0", "note": "It's rough in HSE06, for a reason that its own record gives.", "r²SCAN": 83.9, "HSE06": 84.6, "PBEsol": 83.6}]}]}